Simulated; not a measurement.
{"material": "Na3Cu4S4", "space_group": "Pbam (55)", "method": "Plane-wave PAW DFT in our DFT code, on a perfect, fully ordered crystal, which may really be disordered, or stable only at another pressure or temperature. The main method, r²SCAN, relaxed it at 0 K within its space group, and searched its primitive cell for a lower electronic or magnetic state. Its Fermi surface is in r²SCAN, PBEsol, LAK (the meta-GGA of Lebeda, Aschebrock and Kümmel) and HSE06, all from that structure and any moments, with no further search. Spin–orbit coupling is left out unless it's named. The interpolated bands were cut into sheets at a row of energies, for a thermal mean at 295 K, and Chambers's formula was summed over the electrons' semiclassical orbits on them, without magnetic breakdown. Except in any section on phonons, the scattering isn't calculated. Every state is assumed to have either the same mean free path λ or the same relaxation time, whose size then cancels from the weak-field Hall coefficient. The Hall tensors for assumed scattering in r²SCAN, PBEsol, LAK and HSE06, at 295 and 0 K, and any bands' parts of them, come instead from further runs, in which our own code summed the weak-field limit of Chambers's formula over the sheets' triangles, with no orbits. Those sheets were cut at the usual accuracy. In HSE06 that sum took a denser row of energies, since its terms change sharply with energy.", "definitions": "The Hall tensor R is that of E = (R B) × J, and is negative for electrons. Its mean is a third of its trace. The Hall density is 1/|eR|, from that mean, and counts the carriers only for a single round pocket. ρλ is the resistivity times an equal path, and its mean is that of the mean conductivity. The Hall mobility is the size of the mean R over the mean resistivity, so in an anisotropic metal it mixes directions. It's left out where the anisotropy is extreme, or puts it above the mobility for every choice of axes. The ballistic conductance is per area of the named plane. x lies along a, y in the plane of a and b, and z at right angles to both.", "tests": "Our tests, as shares of a Hall tensor's largest component (or of 0.5e-10 m³/C, if that is more), for assumed scattering: in the main method, finer meshes and sheets moved about 4,000 metals' tensors at 0 K by a median 0.3%, about one in 100 by over 10%, and the worst by 56%. Our own sum over the triangles stands in for the orbits where the usual sheets failed, where ρλ differs over tenfold between directions, or where the tensors at 0 and 295 K lie very far apart. In PBEsol, VASP with BoltzTraP2 repeated 131 cells of up to 8 atoms within a median 2.5% for equal paths and 5% for equal times, though a tenth were over about 20% off, and the worst 73%. The finer settings moved the mean transverse magnetoresistance at 100 T nm by a median 0.3% of itself and up to 20%, where it's over 0.001%. HSE06's k-mesh is twice as coarse as the others', and neither it nor the phonons' meshes were tested.", "lab_check": "Our Hall coefficients missed their lab check, which was fixed beforehand for equal paths. In 15 nonmagnetic compounds at room temperature, two of them silicides and none an aluminide, the main method's differed from the measured ones by a median 59%, with one sign wrong, and 5 of 14 elements' signs were wrong too. For equal times the compounds' differed by 57%, with no sign wrong. With the phonons' own scattering they differed by 39%, with no sign wrong, in the 14 that gave a value. Most of the measurements are of films or were read off figures, and three doubtful ones were left out. Other studies of three of our worst misses, which we looked for only afterwards, differ from those used by up to tenfold and lie nearer to ours, so these figures may overstate our errors up to twofold.", "doubts": ["Some of these results are doubtful; see the notes after them."], "with_the_phonons'_scattering": "Its phonons weren't calculated, so its stability is unchecked too.", "Hall_coefficient_at_295_K_for_assumed_scattering_1e-10_m3_C": {"r²SCAN": {"equal_mean_free_paths": {"field along a": 43.2, "field along b": 31.5, "field along c": -92.4, "mean": -5.88}, "equal_relaxation_times": {"field along a": -1.6, "field along b": -6.67, "field along c": 34.4, "mean": 8.7}}, "PBEsol": {"equal_mean_free_paths": {"field along a": 35.1, "field along b": 26.1, "field along c": -59.3, "mean": 0.648}, "equal_relaxation_times": {"field along a": -3.72, "field along b": -9.87, "field along c": 9.5, "mean": -1.36}}, "LAK": {"equal_mean_free_paths": {"field along a": 47.0, "field along b": 33.3, "field along c": -106.0, "mean": -8.5}, "equal_relaxation_times": {"field along a": -0.206, "field along b": -4.63, "field along c": 51.0, "mean": 15.4}}, "HSE06": {"equal_mean_free_paths": {"field along c": 65.6, "mean": 50.4}, "equal_relaxation_times": {"field along a": -0.133, "field along b": -3.25, "mean": 55.7}}}, "its_mean_for_equal_paths": {"sign": "The methods disagree on its sign.", "range_across_methods_1e-10_m3_C": 58.9, "as_percent_of_their_mean_size": 360.0, "equal_times_give_the_opposite_sign_in": ["r²SCAN", "PBEsol", "LAK"]}, "from_that_mean": {"HSE06": {"sign": "as of holes", "Hall_density_1e22_per_cm3": 0.124, "Hall_density_per_atom": 0.0217}}, "by_band_in_r²SCAN_for_equal_paths": {"about": "The bands near the Fermi level, upwards in energy, but for those with next to no part. Two that a screw axis sticks together on a face of the zone count as one.", "bands": [{"percent_of_the_conductivity": 0.0, "part_of_the_mean_Hall_coefficient_1e-10_m3_C": 0.017}, {"percent_of_the_conductivity": 16.7, "part_of_the_mean_Hall_coefficient_1e-10_m3_C": -11.7}, {"percent_of_the_conductivity": 41.7, "part_of_the_mean_Hall_coefficient_1e-10_m3_C": 5.03}, {"percent_of_the_conductivity": 41.6, "part_of_the_mean_Hall_coefficient_1e-10_m3_C": 0.788}]}, "magnetoresistance": {"about": "The rise of the resistivity in a field, in % and to no finer than 0.001, for equal paths. It depends only on the field times the path. A mean is over fields and currents along x, y and z. These values have no lab check.", "transverse_mean": {"r²SCAN": {"100 T nm": 1.3, "1000 T nm": 46.0}, "PBEsol": {"100 T nm": 1.4, "1000 T nm": 48.0}, "LAK": {"100 T nm": 1.3, "1000 T nm": 47.0}, "HSE06": {"100 T nm": 1.4, "1000 T nm": 56.0}}, "longitudinal_mean": {"r²SCAN": {"100 T nm": 0.81, "1000 T nm": 20.0}, "PBEsol": {"100 T nm": 0.78, "1000 T nm": 19.0}, "LAK": {"100 T nm": 0.82, "1000 T nm": 20.0}, "HSE06": {"100 T nm": 0.83, "1000 T nm": 17.0}}, "in_r²SCAN_at_100_T_nm": {"field along x": {"current along x": 1.1, "current along y": 4.2, "current along z": 0.14}, "field along y": {"current along x": 3.1, "current along y": 1.3, "current along z": 0.15}, "field along z": {"current along x": 0.12, "current along y": 0.18, "current along z": 0.0}}}, "Fermi_surface": {"r²SCAN": {"rho_lambda_1e-16_ohm_m2": {"along a": 1020.0, "along b": 1090.0, "along c": 14.3, "mean": 41.8}, "mean_speed_1e5_m_s": 3.52, "ballistic_conductance_1e15_S_m2": {"(001)": 0.354, "(100)": 0.0307, "(010)": 0.0237, "(110)": 0.0299, "(101)": 0.315, "(011)": 0.343, "(111)": 0.307}}, "PBEsol": {"rho_lambda_1e-16_ohm_m2": {"along a": 813.0, "along b": 835.0, "along c": 13.9, "mean": 40.4}, "mean_speed_1e5_m_s": 3.34, "ballistic_conductance_1e15_S_m2": {"(001)": 0.364, "(100)": 0.0356, "(010)": 0.0288, "(110)": 0.0351, "(101)": 0.324, "(011)": 0.353, "(111)": 0.316}}, "LAK": {"rho_lambda_1e-16_ohm_m2": {"along a": 1200.0, "along b": 1350.0, "along c": 14.7, "mean": 43.1}, "mean_speed_1e5_m_s": 3.52, "ballistic_conductance_1e15_S_m2": {"(001)": 0.343, "(100)": 0.0276, "(010)": 0.0204, "(110)": 0.0267, "(101)": 0.306, "(011)": 0.333, "(111)": 0.298}}, "HSE06": {"rho_lambda_1e-16_ohm_m2": {"along a": 2970.0, "along b": 4310.0, "along c": 16.4, "mean": 48.7}, "mean_speed_1e5_m_s": 5.6, "ballistic_conductance_1e15_S_m2": {"(001)": 0.306, "(100)": 0.017, "(010)": 0.0116, "(110)": 0.0162, "(101)": 0.273, "(011)": 0.297, "(111)": 0.266}}}, "at_0_K": {"Hall_coefficient_1e-10_m3_C": {"r²SCAN": {"equal_mean_free_paths": {"field along a": 58.1, "field along b": 49.3, "field along c": -101.0, "mean": 2.12}, "equal_relaxation_times": {"field along a": 0.434, "field along b": -5.96, "field along c": 47.7, "mean": 14.1}}, "PBEsol": {"equal_mean_free_paths": {"field along a": 43.4, "field along b": 36.9, "field along c": -99.1, "mean": -6.28}, "equal_relaxation_times": {"field along a": -0.5, "field along b": -8.41, "field along c": 5.47, "mean": -1.15}}, "LAK": {"equal_mean_free_paths": {"field along a": 83.4, "field along b": 67.1, "field along c": -17.6, "mean": 44.3}, "equal_relaxation_times": {"field along a": 0.548, "field along b": -4.9, "field along c": 92.6, "mean": 29.4}}, "HSE06": {"equal_mean_free_paths": {"field along a": -0.334, "field along b": -0.158, "field along c": 268.0, "mean": 89.3}, "equal_relaxation_times": {"field along a": -2.79, "field along b": -4.74, "field along c": 228.0, "mean": 73.6}}}, "largest_change_of_a_component_with_finer_meshes_and_sheets_in_r²SCAN": {"equal_mean_free_paths": {"1e-10_m3_C": 0.69, "percent_of_the_largest_component": 0.7}, "equal_relaxation_times": {"1e-10_m3_C": 0.39, "percent_of_the_largest_component": 0.8}}}, "copper_calculated_likewise": {"Hall_coefficient_at_295_K_1e-10_m3_C": {"with_the_phonons'_scattering": {"r²SCAN": -0.399, "PBEsol": -0.389, "RPBE": -0.477}, "equal_mean_free_paths": {"r²SCAN": -0.357, "PBEsol": -0.358, "LAK": -0.35, "HSE06": -0.375}, "equal_relaxation_times": {"r²SCAN": -0.452, "PBEsol": -0.453, "LAK": -0.444, "HSE06": -0.472}}, "transverse_magnetoresistance_at_100_T_nm_percent": {"r²SCAN": 0.027, "PBEsol": 0.027, "LAK": 0.027, "HSE06": 0.028}}, "structure_in_r²SCAN": {"conventional_cell": {"lengths_A": [7.2263, 14.4241, 3.7077], "angles_deg": [90.0, 90.0, 90.0]}, "primitive_vectors_A": [[7.2263, 0.0, 0.0], [0.0, 14.4241, 0.0], [0.0, 0.0, 3.7077]], "fractional_sites": [["Na", 0.0, 0.0, 0.0], ["Na", 0.5, 0.5, 0.0], ["Na", 0.0311, 0.2372, 0.5], ["Na", 0.9689, 0.7628, 0.5], ["Na", 0.4689, 0.7372, 0.5], ["Na", 0.5311, 0.2628, 0.5], ["Cu", 0.0845, 0.4139, 0.0], ["Cu", 0.9155, 0.5861, 0.0], ["Cu", 0.4155, 0.9139, 0.0], ["Cu", 0.5845, 0.0861, 0.0], ["Cu", 0.1641, 0.5578, 0.5], ["Cu", 0.8359, 0.4422, 0.5], ["Cu", 0.3359, 0.0578, 0.5], ["Cu", 0.6641, 0.9422, 0.5], ["S", 0.2068, 0.649, 0.0], ["S", 0.7932, 0.351, 0.0], ["S", 0.2932, 0.149, 0.0], ["S", 0.7068, 0.851, 0.0], ["S", 0.2386, 0.9068, 0.5], ["S", 0.7614, 0.0932, 0.5], ["S", 0.2614, 0.4068, 0.5], ["S", 0.7386, 0.5932, 0.5]]}, "notes_on_the_results": {"doubts": ["In HSE06 the program warned of a possible lower state, with a gap or unpaired spins, though true metals can get that warning too. None was searched for.", "The mean Hall coefficient's sign depends on the scattering: r²SCAN's for equal paths is the opposite of that for equal times, and so may be wrong.", "In r²SCAN its ρλ differs 76-fold between directions, so a polycrystal's Hall coefficient can lie far from this mean.", "In r²SCAN, PBEsol, LAK and HSE06 it conducts so poorly in some direction that the Hall components with the current or the Hall voltage along it, and so their mean, may be numerically unsure.", "In r²SCAN, PBEsol and LAK the Hall tensor's terms change sharply with energy, which our row of energies may not resolve, so at 295 K it may be 10% off or more."]}, "run_times": ["r²SCAN relaxation of the crystal, with a search for lower electronic states, in our DFT code (22 atoms): 215 s on 32 vCPUs (AMD EPYC).", "r²SCAN Fermi sheets at 295 K, with their orbits in a magnetic field, in our DFT code (22 atoms): 87 s on 16 vCPUs (Intel Xeon).", "r²SCAN Fermi sheets at 0 K, with their orbits in a magnetic field, in our DFT code, 2 runs (22 atoms): 34 to 167 s each on 16 vCPUs (AMD EPYC, Intel Xeon).", "PBEsol Fermi sheets at 295 K, with their orbits in a magnetic field, in our DFT code (22 atoms): 81 s on 16 vCPUs (Intel Xeon).", "PBEsol Fermi sheets at 0 K, with their orbits in a magnetic field, in our DFT code (22 atoms): 36 s on 16 vCPUs (AMD EPYC).", "LAK Fermi sheets at 295 K, with their orbits in a magnetic field, in our DFT code (22 atoms): 83 s on 16 vCPUs (Intel Xeon).", "LAK Fermi sheets at 0 K, with their orbits in a magnetic field, in our DFT code (22 atoms): 47 s on 16 vCPUs (AMD EPYC).", "HSE06 Fermi sheets at 295 K, with their orbits in a magnetic field, in our DFT code (22 atoms): 731 s on 16 vCPUs (Intel Xeon).", "HSE06 Fermi sheets at 0 K, with their orbits in a magnetic field, in our DFT code (22 atoms): 220 s on 16 vCPUs (AMD EPYC).", "r²SCAN Fermi sheets at 295 K, for the sum over their triangles, in our DFT code (22 atoms): 225 s on 16 vCPUs (Intel Xeon).", "PBEsol Fermi sheets at 295 K, for the sum over their triangles, in our DFT code (22 atoms): 238 s on 16 vCPUs (Intel Xeon).", "LAK Fermi sheets at 295 K, for the sum over their triangles, in our DFT code (22 atoms): 135 s on 16 vCPUs (AMD EPYC).", "HSE06 Fermi sheets at 295 K, for the sum over their triangles, in our DFT code, 2 runs (22 atoms): 1,749 to 1,978 s each on 16 vCPUs (AMD EPYC, Intel Xeon).", "r²SCAN Fermi sheets at 0 K, for the sum over their triangles, in our DFT code (22 atoms): 59 s on 16 vCPUs (AMD EPYC)."]}